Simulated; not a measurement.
{"formula": "Ga2Se3", "space_group": "Cc", "property": "relaxed structure and ground state", "method": {"name": "BLYP", "program": "dft", "in_general": "The crystal is relaxed with density functional theory in a plane-wave PAW code, using BLYP, a GGA functional, with spin. DFT starts from a learned potential's guess (PET-MAD or PET-OMat) where that lies near the starting structure, and from the starting structure too where the guess goes far. A few collinear magnetic orders are tried wherever a moment survives, and the relaxation keeps the starting symmetry unless such an order lowers it. All this is at 0 K, for perfectly ordered crystals, without zero-point energy, spin–orbit coupling, a Hubbard U or long-range dispersion forces."}, "values": {"volume_Å3_per_atom": 28.39, "density_g_per_cm3": 4.4, "formation_energy_eV_per_atom": -0.595, "band_gap_eV": 0.82, "least_direct_gap_eV": 0.82, "magnetic_order": "none"}, "structure": {"cell": {"a": 6.989, "b": 12.362, "c": 6.928, "beta": 108.44}, "sites": [["Ga", "4a", 0, 0.085, 0], ["Ga", "4a", 0.0343, 0.2503, 0.5048], ["Se", "4a", 0.139, 0.4095, 0.3654], ["Se", "4a", 0.1489, 0.2528, 0.8896], ["Se", "4a", 0.1554, 0.0776, 0.3833]], "relaxed_in": "BLYP", "starting_structure": "a measured one from the Crystallography Open Database", "before_relaxation": {"space_group": "Cc", "cell": {"a": 6.66, "b": 11.65, "c": 6.66, "beta": 108.12}, "sites": [["Ga", "4a", 0, 0.0798, 0], ["Ga", "4a", 0.0301, 0.2568, 0.5033], ["Se", "4a", 0.1312, 0.4207, 0.3632], ["Se", "4a", 0.1411, 0.2572, 0.8927], ["Se", "4a", 0.1678, 0.0818, 0.3884]]}}, "measured": ["Measured at an unlisted temperature: a = 6.660 Å, b = 11.650 Å, c = 6.660 Å and β = 108.12° (Acta Crystallographica C 39, 968, 1983; COD 2020137). The relaxed volume is 15.6% larger. In the measured cell, the relaxed fractional coordinates put every atom within 0.14 Å of its measured place."], "notes_on_the_results": {"notes": ["Relaxed Ga₂Se₃: space group Cc, 10 atoms in the primitive cell, 28.39 Å³ per atom, 4.40 g/cm³", "Neighbours: Ga1 has 4 Se (1 at 2.40, 1 at 2.53 and 2 at 2.54 Å) [GaSe₄ tetrahedron, angles 103 to 117°]. Ga2 has 4 Se at 2.41 to 2.56 Å [GaSe₄ tetrahedron, angles 106 to 112°]. Se1 has 2 Ga at 2.40 and 2.41 Å (106° apart). Se2 has 3 Ga (1 at 2.53, 1 at 2.54 and 1 at 2.56 Å). Se3 has 3 Ga (1 at 2.53 and 2 at 2.54 Å). The shortest Ga–Ga distance is 3.85 Å.", "Formation energy: −0.595 eV per atom, from α-Ga (space group Cmce) and trigonal Se (space group P3_121).", "Magnetism: no moments survive from a start with parallel spins.", "Band gap (BLYP): 0.82 eV, direct, at Γ."]}, "run_times": {"this_calculation": ["BLYP single point, 2 runs (10 atoms): 21 s (135 k-points) and 23 s (36 k-points, spin-polarised) on 4 vCPUs.", "BLYP relaxation, 2 runs (10 atoms): 21 s (36 k-points, 7 steps) and 39 s (80 k-points, 4 steps) on 4 vCPUs (AMD EPYC).", "BLYP single point with band energies (10 atoms, 100 k-points, bands at 146 k-points): 14 s on 16 vCPUs (AMD EPYC).", "BLYP single point with band energies (10 atoms, 100 k-points, bands at 5 k-points): 16 s on 4 vCPUs (AMD EPYC).", "Together these used 12 vCPU-minutes."]}}